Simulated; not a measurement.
{"formula": "C16H16N4O4", "space_group": "P-1", "property": "band gap under pressure", "method": {"name": "r²SCAN+rVV10, from cells of slightly less and more volume with the shape and atoms relaxed, at 0 K", "program": "dft", "known_error": "In our tests of r²SCAN on nine mostly stiff crystals without moments, the gap's dE/d ln V was on average 1.0 eV from the measured one and its dE/dP 7 meV per GPa, though a soft crystal's error per GPa can be many times that."}, "notes": ["Its molecules, chains or layers are only weakly bound to one another, so the modulus, and any slope per GPa, is rough.", "The remaining notes are on the crystal's structure and ground state.", "In a crystal of molecules, the gap in r²SCAN+rVV10 was typically 35 to 45% narrower than by G₀W₀ in our tests."], "caution": "Some of these results are doubtful; see the notes after them.", "structure": {"cell": {"a": 5.313, "b": 7.947, "c": 8.822, "alpha": 71.56, "beta": 79.37, "gamma": 72.93}, "sites": [["C", "2i", 0.0465, 0.311, 0.0316], ["C", "2i", 0.0499, 0.8111, 0.5315], ["C", "2i", 0.1295, 0.0734, 0.578], ["C", "2i", 0.1353, 0.5721, 0.0758], ["C", "2i", 0.1781, 0.8837, 0.6089], ["C", "2i", 0.1799, 0.3831, 0.1065], ["C", "2i", 0.273, 0.1511, 0.6562], ["C", "2i", 0.2827, 0.6487, 0.1563], ["H", "2i", 0.0832, 0.1639, 0.055], ["H", "2i", 0.0933, 0.6637, 0.555], ["H", "2i", 0.3197, 0.7905, 0.691], ["H", "2i", 0.3026, 0.9495, 0.8719], ["H", "2i", 0.3212, 0.2927, 0.1896], ["H", "2i", 0.2922, 0.3785, 0.4662], ["H", "2i", 0.4177, 0.3667, 0.6407], ["H", "2i", 0.4908, 0.108, 0.8373], ["O", "2i", 0.2853, 0.815, 0.0971], ["O", "2i", 0.3956, 0.5425, 0.2786], ["N", "2i", 0.3094, 0.3166, 0.5858], ["N", "2i", 0.3716, 0.0552, 0.7932]], "relaxed_in": "r²SCAN+rVV10", "starting_structure": "a measured one from the Crystallography Open Database"}, "values": {"gap_slope_with_pressure_meV_per_GPa": 25.2, "gap_slope_with_log_volume_eV": -0.42, "least_direct_gap_slope_with_log_volume_eV": -0.42, "hydrostatic_bulk_modulus_GPa": 16.6}, "ground_state": {"method": "r²SCAN+rVV10", "program": "dft", "energy_above_hull_meV_per_atom": 134, "band_gap_eV": 2.85, "magnetic_order": "none"}, "notes_on_the_results": {"notes": ["With 2% less and more volume (steps of 0.02 in ln V), and the shape and atoms relaxed, the pressure changes by +0.36 and −0.30 GPa, which is a bulk modulus of 16.6 GPa. Each 1% of volume changes a by 0.56%, b by 0.05% and c by 0.19%, and the angles too.", "The r²SCAN+rVV10 gap changes by +5 meV when squeezed and by −12 meV when stretched, so dE/d ln V is −0.42 eV and dE/dP is 25.2 meV per GPa. The two sides differ, so that slope is rough.", "The gap stays direct, so the least direct gap has nearly the same slope.", "A slope of under 1 eV in the volume is within the method's error, so even its sign is unsure.", "The remaining notes are on the crystal's structure and ground state.", "Its volume ends 7% smaller than in the measured structure from which it began. The calculation leaves out thermal and zero-point expansion."]}, "run_times": {"this_property": ["r²SCAN+rVV10 relaxation in a fixed cell, 11 runs (40 atoms, 120 k-points): from 21 s (1 step) to 97 s (7 steps) on 16 vCPUs (Intel Xeon), summing to 9.1 min.", "r²SCAN+rVV10 single point with band energies, 3 runs (40 atoms, 36 k-points): from 12 s (bands at 37 k-points) to 16 s (bands at 83 k-points) on 16 vCPUs (Intel Xeon), summing to 43 s.", "Together these used 2.6 vCPU-hours."]}}